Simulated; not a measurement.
{"formula": "Ge3N4", "space_group": "Fd-3m", "property": "relaxed structure and ground state", "method": {"name": "r²SCAN+rVV10", "program": "dft", "in_general": "The crystal is relaxed with density functional theory in a plane-wave PAW code, using r²SCAN+rVV10, with spin. That is r²SCAN, a meta-GGA functional, with the nonlocal rVV10 term for dispersion forces. DFT starts from a learned potential's guess (PET-MAD or PET-OMat) where that lies near the starting structure, and from the starting structure too where the guess goes far. A few collinear magnetic orders are tried wherever a moment survives, and the relaxation keeps the starting symmetry unless such an order lowers it. All this is at 0 K, for perfectly ordered crystals, without zero-point energy, spin–orbit coupling or a Hubbard U."}, "values": {"volume_Å3_per_atom": 9.85, "density_g_per_cm3": 6.6, "formation_energy_eV_per_atom": -0.148, "cohesive_energy_eV_per_atom": 4.63, "band_gap_eV": 2.67, "least_direct_gap_eV": 2.7, "magnetic_order": "none"}, "structure": {"origin_choice": 2, "cell": {"a": 8.201}, "sites": [["Ge", "8a", 0.125, 0.125, 0.125], ["Ge", "16d", 0.5, 0.5, 0.5], ["N", "32e", 0.258, 0.258, 0.258]], "relaxed_in": "r²SCAN+rVV10", "starting_structure": "a calculated one from the Materials Project", "before_relaxation": {"space_group": "Fd-3m", "origin_choice": 2, "cell": {"a": 8.312}, "sites": [["Ge", "8a", 0.125, 0.125, 0.125], ["Ge", "16d", 0.5, 0.5, 0.5], ["N", "32e", 0.2582, 0.2582, 0.2582]]}}, "notes_on_the_results": {"notes": ["Relaxed Ge₃N₄: space group Fd-3m, 14 atoms in the primitive cell, 9.85 Å³ per atom, 6.60 g/cm³", "Neighbours: Ge1 has 4 N at 1.89 Å [GeN₄ tetrahedron]. Ge2 has 6 N at 1.99 Å [GeN₆ octahedron, angles 86 to 94°]. N has 4 Ge (1 at 1.89 and 3 at 1.99 Å). The shortest Ge–Ge distance is 2.90 Å.", "Formation energy: −0.148 eV per atom, from Ge (space group Fd-3m) and N₂ molecules.", "Magnetism: no moments survive from a start with parallel spins.", "Band gap (r²SCAN+rVV10): 2.67 eV, indirect, from a point near k = (0.55, 0.55, 0) to Γ. The least direct gap is 2.70 eV, at Γ. Here k is in the reciprocal axes of the conventional cell."]}, "run_times": {"this_calculation": ["r²SCAN+rVV10 single point, 2 runs (14 atoms): 17 s (7×7×7 k-mesh) and 24 s (4×4×4 k-mesh, spin-polarised) on 4 vCPUs (AMD EPYC).", "r²SCAN+rVV10 relaxation (14 atoms, 4×4×4 k-mesh, 4 steps): 43 s on 4 vCPUs (AMD EPYC).", "r²SCAN+rVV10 single point with band energies, 2 runs (14 atoms, 4×4×4 k-mesh): 8 s (bands at 33 k-points) and 10 s (bands at 9 k-points) on 4 vCPUs (AMD EPYC).", "Together these used 6.8 vCPU-minutes."]}}